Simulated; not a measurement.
{"formula": "RbAgPtBr6", "space_group": "P312", "property": "band gap", "method": {"name": "HSE06, without phonons or spin–orbit coupling, but for the values that name the coupling", "program": "dft", "known_error": "In our tests on nine compounds of Pd, Pt or Ir without moments, none an oxide, fluoride or chloride, HSE06 missed the measured gap by 0.3 eV on average, either way."}, "notes": ["HSE06's band edges were sought on its k-mesh, at points where the ground state's bands lie at or near their edges, and where its own levels pointed to a narrower gap. So a place that symmetry doesn't fix is usually taken from those bands, and is only rough.", "The change that spin–orbit coupling makes to the gap is from HSE06 made self-consistent with it.", "Coordinates of k are in the reciprocal axes of the conventional cell."], "structure": {"cell": {"a": 7.006, "c": 7.202}, "sites": [["Rb", "1a", 0, 0, 0], ["Ag", "1d", "1/3", "2/3", 0.5], ["Pt", "1f", "2/3", "1/3", 0.5], ["Br", "6l", 0.3856, 0.0383, 0.7003]], "relaxed_in": "r²SCAN+rVV10", "starting_structure": "a calculated one from the Alexandria database"}, "values": {"band_gap_eV": 2.09, "gap_type": "indirect", "valence_top_at": "near k = (0.33, 0.33, 0.13)", "conduction_bottom_at": "near k = (0.67, −0.33, 0.25)", "least_direct_gap_eV": 2.18, "least_direct_gap_at": "near k = (0.67, −0.33, 0.08)", "band_gap_with_spin_orbit_eV": 2.1, "least_direct_gap_with_spin_orbit_eV": 2.18}, "ground_state": {"method": "r²SCAN+rVV10", "program": "dft", "energy_above_hull_meV_per_atom": 98, "band_gap_eV": 1.15, "band_gap_with_spin_orbit_eV": 1.15, "magnetic_order": "none"}, "run_times": {"this_property": ["HSE06 single point with band energies, 2 runs (9 atoms): 15 s (3×3×3 k-mesh, bands at 3 k-points) and 2.1 min (4×4×4 k-mesh, bands at 4 k-points) on 16 vCPUs (Intel Xeon).", "HSE06+SOC single point with band energies (9 atoms, 3×3×3 k-mesh, bands at 3 k-points): 4.5 min on 16 vCPUs (Intel Xeon).", "Together these used 1.8 vCPU-hours."]}}